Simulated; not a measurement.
{"formula": "Zr2Cr2Ge2C", "space_group": "C2/m", "property": "magnetic ordering temperature, exchange couplings and magnons", "method": {"name": "r²SCAN linear response, with a classical Monte Carlo", "program": "The DFT code and UppASD 6.0.2"}, "notes": ["The spins are turned slightly, with all the electrons free to relax, and the energy is mapped on E = −Σ J e·e over pairs of unit vectors, so a positive J favours parallel spins.", "The model leaves out anisotropy, which can hold a collinear order against a small gain.", "The Curie–Weiss temperature is much rougher than an ordering temperature, and can have the wrong sign where couplings compete.", "A coupling's neighbours are the number of such pairs that an atom of its first site has, on average.", "The remaining notes are on the crystal's structure and ground state.", "r²SCAN puts the magnetic metals Cr, Fe and Co too low in energy beside many of their compounds, so one that has been made can seem unstable, most of all where that element is among its competing phases.", "r²SCAN can give a metal moments that are too large, or that the real one lacks, and can choose the wrong order."], "caution": "Some of these results are doubtful; see the notes after them.", "values": {"neel_temperature_K": null, "mean_field_temperature_K": null, "curie_weiss_temperature_K": -585, "model_keeps_the_order": false, "magnon_bandwidth_meV": null, "mean_spins_with_what_they_induce_μB": {"Cr": 2.03}, "chief_couplings": [{"pair": "Cr–Cr", "distance_Å": 2.54, "neighbours": 2, "spins": "opposed", "J_meV": -94.9}, {"pair": "Cr–Cr", "distance_Å": 3.66, "neighbours": 2, "spins": "parallel", "J_meV": 24.2}, {"pair": "Cr–Cr", "distance_Å": 3.83, "neighbours": 1, "spins": "opposed", "J_meV": -16.1}, {"pair": "Cr–Cr", "distance_Å": 5.29, "neighbours": 2, "spins": "opposed", "J_meV": 13.9}, {"pair": "Cr–Cr", "distance_Å": 5.47, "neighbours": 2, "spins": "opposed", "J_meV": -5.6}, {"pair": "Cr–Cr", "distance_Å": 5.55, "neighbours": 4, "spins": "parallel", "J_meV": 7.4}, {"pair": "Cr–Cr", "distance_Å": 6.45, "neighbours": 1, "spins": "opposed", "J_meV": -8.6}]}, "structure": {"cell": {"a": 10.486, "b": 3.656, "c": 6.685, "beta": 123.76}, "sites": [["Zr", "4i", 0.4395, 0, 0.7227], ["Cr", "4i", 0.206, 0, 0.0803], ["Ge", "4i", 0.1433, 0, 0.6558], ["C", "2a", 0, 0, 0]], "relaxed_in": "r²SCAN", "starting_structure": "a calculated one from the Alexandria database"}, "ground_state": {"method": "r²SCAN", "program": "dft", "energy_above_hull_meV_per_atom": 69, "magnetic_order": "antiferromagnetic"}, "notes_on_the_results": {"notes": ["In this calculation it is a metal.", "All of one atom's couplings add up to: Cr +262 meV. In such a sum each counts as positive where it favours this order. The model fades them out between 12 and 24 Å, and each sum is of the faded ones, though the chief couplings are given whole. In the model, parallel spins lie 207 meV per spin above this order, with the structure held.", "Cooled in UppASD, the model ends in a spiral or canted state, 5.2 meV per spin below this order. That gain is 3.8% of the cooled state's energy. In that state the Cr–Cr pairs at 5.29 Å that are opposed in this order have a mean cosine of −0.59, and the Cr–Cr pairs at 5.55 Å that are parallel in this order have a mean cosine of +0.50.", "In a classical Monte Carlo (UppASD) the cooled state orders at 524 K, against 1050 K in mean field. Since that state isn't the collinear order that was calculated, neither of its temperatures is given as a value. Couplings from small turns may not hold so far from the calculated order, so they suggest only that turning some spins would lower it.", "The response is on a k-mesh of 882 points, with a smearing of 0.1 eV.", "A metal's distant couplings converge slowly. In our test on 142 metals of up to 16 atoms, by the force theorem, a k-mesh 1.5 times as fine, with the couplings faded out by 36 Å, changed the mean-field temperature by a median 1%. It changed those stiffnesses and magnon speeds that we would give as values by a median 3%, and one in ten by over 14%, and it reversed the order's stability against small turns in 9 of the metals."]}, "run_times": {"this_property": ["r²SCAN single point (7 atoms, 135 k-points, spin-polarised, light settings): 12 s on 4 vCPUs (AMD EPYC).", "r²SCAN single point with exchange couplings (7 atoms, 882 k-points, spin-polarised): 3.5 min on 16 vCPUs (Intel Xeon).", "UppASD, classical Heisenberg Monte Carlo temperature scan with the model's ground state (2 spins and 1,096 couplings per cell, supercells of some thousands of spins): 5.0 min on 4 vCPUs (AMD EPYC).", "Together these used 77 vCPU-minutes."]}}